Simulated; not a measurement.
{"step": "Rh(CH3C(O)CC(CH3)O)(acac)2* → Rh(acac)2* + CH3C(O)CC(CH3)O*", "abbreviations": {"acac": "acetylacetonate, C5H7O2"}, "face": "RhAl(110)", "about": "Part of a network of reactions for the thermal atomic layer deposition of RhAl on itself. The slab was cut from the crystal at rev-vdW-DF2's lattice (a = 2.990 Å), and is 6.4 Å thick, with its lowest 50% of atoms held and Al and Rh outermost. In rev-vdW-DF2 it had the lowest surface energy of 8 endings of 5 low-index faces that aren't polar, each in its smallest cell, at chemical potentials midway between those of the film's equilibria with its two neighbouring solids. In rev-vdW-DF2's tests of this slab with Cl, CO and an adatom, a finer k-mesh than the energies' moved an energy of adsorption by up to 0.04 eV (2.3%), a wider cell (where the site was the same) by 0.009 eV (0.5%), and more held layers by 0.06 eV (3.7%), where the percentages are of those energies' mean size.", "method": "Plane-wave PAW DFT in our DFT code. rev-vdW-DF2 made the structures and vibrations, from starts that learned potentials proposed, and r²SCAN+rVV10, optB88-vdW and RPBE are single points on those structures. optB88-vdW is close kin to rev-vdW-DF2, so their agreement shows little, and RPBE has no dispersion, so it binds large fragments too weakly. A star marks what is adsorbed. Each fragment is alone in its cell on a clean face, where a film that grows is crowded and rough. Energies are electronic, with no zero-point energy unless they say so. The slab is Al56Rh56, with its lowest 56 atoms held, in a cell of 1.77 nm² by 25 Å, with a dipole correction. Its k-mesh is 2×2 shifted for structures and 2×2 shifted for energies, which are extrapolated from a Gaussian smearing of 0.2 eV. Each energy had a search for lower electronic states. rev-vdW-DF2's also tested for a magnet, and the other methods have spin only where it found one. Wavenumbers are with the slab held still, so by the reduced mass the stretch of a bond to one of its atoms is too low, by up to about half where that atom is much the lighter. Reactants and products are each at their lowest found, and apart, from runs that aren't among those timed here. Atoms count as bonded within 1.22 times the sum of their covalent radii plus 0.1 Å, and hollows of different stacking aren't told apart.", "search": "The learned potential PET-MAD began 32 scans, and refined the lowest, which it also tried at 24 other places. Another learned potential climbed from 32 copies of the lowest tops. A second search began from a low pose of Rh(CH3C(O)CC(CH3)O)(acac)2* that DFT had relaxed. DFT tried 3 of the lowest paths, and a lower one may exist. Moves between sites and conformers are taken to be faster than the step. One calculator jumped between all these structures, which is the likely cause of any warning on its trajectory's energy.", "known_errors": ["Against 15 barriers of small molecules on Ru, Rh, Ir and NiAl, derived from measurements (three are those of functionals that match molecular beams, one of them RPBE), the mean absolute error was 0.41 eV (46% of the mean size) in rev-vdW-DF2, 0.50 (55%) in r²SCAN+rVV10, 0.35 (39%) in optB88-vdW and 0.16 (18%) in RPBE. On average rev-vdW-DF2 put the 7 from the gas 0.56 eV (77%) too low, the 5 splittings on the surface 0.29 eV (31%) too low and the 3 recombinations 0.28 eV (22%) too high. In rev-vdW-DF2, 29 differences between them of over 0.2 eV (0.87 on average) were 58% off, and 86% had the right sign. So rev-vdW-DF2 missed our pass mark (0.2 eV and 25%, with differences under 50% off and 85% right in sign). RPBE met it. Trends between faces are barely tested. No measured case had a halogen, a precursor or a large ligand, or was on Mo or a silicide.", "In all 26 whole reactions that were checked against tabulated enthalpies (of metal halides, carbonyls and RuO₄), all four methods put the way from the gaseous precursor to the film too far uphill, by a mean 1.6 to 1.9 eV a molecule (47% to 57% of the mean size). Their spread doesn't show this error, and how it's shared among the steps is unknown.", "A random 162 steps were searched again on PET-MAD alone, about three times as hard and from another seed. In rev-vdW-DF2 its top was over 0.1 eV lower (about 14% of a typical barrier) in 24, and that much higher in 11. Only 10 of the lower ones were converged saddles that lead to the products, and those were at most 0.5 eV lower.", "As a test of the program alone, VASP made r²SCAN+rVV10 single points on the same structures for 1099 steps of smaller fragments without spin. Its barriers differed from our DFT code's by a mean 0.004 eV (0.6% of their mean size), and by at most 0.03."], "outcome": "The top is a saddle that was converged on DFT's forces, with a negative curvature along its mode. DFT relaxations from its two sides gave the structures before and after it. Those could stop at 0.05 eV/Å, so either may be a shelf and no true minimum. The saddle's mode hardly changes the reacting Rh–O distance, so it's mainly another motion, such as a turn, a slide or an approach to the slab.", "top_above_the_reactants_eV": {"rev-vdW-DF2": 1.11, "r²SCAN+rVV10": 1.18, "optB88-vdW": 1.12, "RPBE": 0.11, "range": "1.07 eV, 122% of their mean size (0.07 eV without RPBE)"}, "reaction_energy_eV": {"rev-vdW-DF2": -0.6, "r²SCAN+rVV10": -0.57, "optB88-vdW": -0.44, "RPBE": -1.05, "range": "0.61 eV, 92% of their mean size (0.16 eV without RPBE)", "signs": "agree"}, "rates": {"about": "By transition-state theory, at kT/h over the highest in free energy of the top and the two sides, with no tunnelling, diffusion or count of equivalent paths. Where two fragments meet, a constant is per site, and is to be multiplied by both coverages. The adsorbate's atoms vibrate harmonically on a rigid slab, with imaginary modes and those under 50 cm⁻¹ raised to that, which understates the entropy of what is loosely bound.", "°C": [200, 300, 400], "forward": {"rev-vdW-DF2_zero_point_change_to_the_top_eV": -0.05, "rev-vdW-DF2_prefactor_over_the_top_at_300_°C_per_s": "1.7e+16", "log10_rate_constant_per_s": {"rev-vdW-DF2": [4.7, 6.9, 8.4], "r²SCAN+rVV10": [4.0, 6.3, 7.9], "optB88-vdW": [4.6, 6.8, 8.3], "RPBE": [13.0, 13.1, 13.1], "range": [9.0, 6.8, 5.2], "range_without_RPBE": [0.7, 0.6, 0.5]}}, "backward": {"rev-vdW-DF2_zero_point_change_to_the_top_eV": 0.0, "rev-vdW-DF2_prefactor_over_the_top_at_300_°C_per_s": "6.2e+14", "log10_rate_constant_per_s": {"rev-vdW-DF2": [-3.6, -0.3, 2.0], "r²SCAN+rVV10": [-4.0, -0.7, 1.7], "optB88-vdW": [-1.9, 1.0, 3.1], "RPBE": [-0.1, 2.0, 3.4], "range": [3.9, 2.7, 1.7], "range_without_RPBE": [2.1, 1.7, 1.4]}}}, "in_rev-vdW-DF2": {"apart": {"Rh(CH3C(O)CC(CH3)O)(acac)2*": "Rh to 3 Al and 1 Rh; O to 1 Al (×4); O to 1 Al and 1 Rh; O to 2 Al; C to 1 Rh (×3)", "Rh(acac)2*": "Rh to 2 Al and 2 Rh; O to 1 Al and 1 Rh (×2); O to 1 Al (×2)", "CH3C(O)CC(CH3)O*": "O to 1 Al (×2); C to 2 Rh"}, "along_the_path": {"before": {"eV_against_the_top_on_the_structures_mesh": -0.63, "parting_Rh1–O35_Å": 2.13, "bonded": "Rh to 2 Al; C to 1 Rh (×2); O to 1 Al (×3)"}, "top": {"eV_against_the_top_on_the_structures_mesh": 0.0, "parting_Rh1–O35_Å": 3.02, "bonded": "Rh to 2 Al and 2 Rh; C to 1 Rh (×2); O to 1 Al (×3)"}, "after": {"eV_against_the_top_on_the_structures_mesh": -0.02, "parting_Rh1–O35_Å": 3.0, "bonded": "Rh to 2 Al and 2 Rh; C to 1 Rh (×2); O to 1 Al (×3)"}}, "at_the_top": {"bonds_to_the_slab_Å": {"Rh1–Al(s)": [2.27, 2.45], "Rh1–Rh(s)": [2.79, 2.84], "C8–Rh(s)": [2.35], "O21–Al(s)": [1.79], "O35–Al(s)": [1.91], "C36–Rh(s)": [2.12], "O42–Al(s)": [1.86]}, "own_bonds_Å": {"C2–C6": 1.51, "Rh1–O7": 2.12, "C6–O7": 1.27, "C6–C8": 1.45, "C8–C10": 1.47, "C10–C11": 1.51, "Rh1–O15": 2.34, "C10–O15": 1.25, "C16–C20": 1.5, "C20–O21": 1.29, "C20–C22": 1.39, "C22–C24": 1.42, "C24–C25": 1.51, "Rh1–O29": 2.16, "C24–O29": 1.27, "C30–C34": 1.51, "C34–O35": 1.3, "C34–C36": 1.41, "C36–C37": 1.41, "C37–C38": 1.51, "C37–O42": 1.3}, "bader_charge_e": -2.94, "bader_charges_e": {"Rh1": -0.35, "C2": -0.01, "C6": 0.79, "O7": -1.09, "C8": -0.13, "C10": 0.85, "C11": -0.01, "O15": -1.11, "C16": 0.0, "C20": 0.72, "O21": -1.34, "C22": -0.04, "C24": 0.81, "C25": -0.0, "O29": -1.09, "C30": 0.02, "C34": 0.67, "O35": -1.29, "C36": -0.2, "C37": 0.68, "C38": 0.02, "O42": -1.31}, "work_function_eV": {"clean": 5.02, "with_it": 3.86}, "d_band_centre_of_the_bonded_atoms_when_clean_eV": -1.62, "largest_move_of_a_slab_atom_Å": 0.52, "wavenumbers_cm-1": "54i 36 48 51 53 63 72 78 81 89 95 104 107 111 130 134 136 141 144 151 155 162 165 168 175 183 194 200 200 221 225 248 250 278 298 299 359 384 415 416 455 495 502 508 525 532 560 580 591 608 620 624 625 645 771 819 832 888 914 927 939 953 974 984 987 990 994 997 998 1004 1010 1011 1014 1021 1151 1187 1190 1245 1270 1276 1327 1331 1333 1337 1342 1345 1355 1362 1370 1385 1400 1403 1410 1412 1415 1416 1422 1423 1430 1433 1443 1460 1467 1495 1542 1549 2915 2926 2927 2937 2938 2946 2976 2984 2985 2985 2992 3003 3025 3030 3035 3038 3038 3064 3073 3108", "structure_Å": "Rh1 0.00 0.00 1.73; C2 3.22 -2.53 3.31; H3 4.22 -2.65 2.86; H4 2.64 -3.45 3.19; H5 3.36 -2.34 4.39; C6 2.48 -1.36 2.72; O7 1.22 -1.44 2.68; C8 3.24 -0.18 2.34; H9 4.31 -0.28 2.56; C10 2.71 1.10 2.80; C11 3.70 2.13 3.30; H12 3.34 3.14 3.09; H13 4.70 1.99 2.86; H14 3.78 2.02 4.39; O15 1.49 1.37 2.91; C16 -5.55 2.81 3.57; H17 -5.72 2.66 4.64; H18 -6.32 2.27 2.99; H19 -5.67 3.88 3.31; C20 -4.19 2.35 3.13; O21 -3.90 2.54 1.88; C22 -3.31 1.74 4.01; H23 -3.63 1.62 5.04; C24 -2.04 1.19 3.66; C25 -1.26 0.44 4.71; H26 -1.79 0.39 5.67; H27 -0.28 0.92 4.84; H28 -1.07 -0.59 4.35; O29 -1.51 1.32 2.51; C30 -3.32 -2.84 3.95; H31 -4.32 -2.43 3.75; H32 -2.87 -2.21 4.73; H33 -3.43 -3.87 4.32; C34 -2.53 -2.74 2.67; O35 -2.56 -1.55 2.15; C36 -1.96 -3.83 1.98; C37 -1.59 -5.01 2.65; C38 -1.15 -5.07 4.09; H39 -0.11 -5.45 4.11; H40 -1.17 -4.10 4.59; H41 -1.76 -5.80 4.65; O42 -1.44 -6.15 2.03; Al(s) 0.97 0.79 -0.17; Al(s) -1.73 -1.18 0.47; Rh(s) -1.55 1.51 -0.12; Rh(s) 0.86 -1.90 -0.13; Rh(s) 3.35 -0.19 -0.01; Al(s) -4.03 2.43 0.10; Rh(s) -1.63 -3.68 -0.11; Al(s) -1.55 -6.23 0.18"}}, "notes": ["Whatever has over nine atoms other than H is in a wider cell than the rest. Each energy is taken against its own cell's clean slab."], "doubts": ["Some of these results are doubtful; see the notes after them."], "notes_on_the_results": {"doubts": ["Rh(CH3C(O)CC(CH3)O)(acac)2* moves an atom of the slab by 1.02 Å, so it doesn't simply lie on the face as that was cut."]}, "run_times": ["a search for a fragment's poses with the learned potential PET-MAD (154 atoms): 1,873 s on 16 vCPUs (AMD EPYC).", "a search for a step's saddles with the learned potential PET-MAD, 2 runs (154 atoms): 2,450 to 3,182 s each on 16 vCPUs (AMD EPYC, Intel Xeon).", "rev-vdW-DF2 search for a saddle and its ends in our DFT code, with the learned potential PET-MAD choosing the steps, 3 runs (154 atoms): 1,615 to 4,903 s each on 16 vCPUs (AMD EPYC).", "rev-vdW-DF2 relaxation of a slab in our DFT code (112 atoms): 67 s on 16 vCPUs (AMD EPYC).", "rev-vdW-DF2 single point on a slab in our DFT code, with a search for lower electronic states, 3 runs (112 to 154 atoms): 44 to 600 s each on 16 vCPUs (AMD EPYC).", "r²SCAN+rVV10 single point on a slab in our DFT code, with a search for lower electronic states, 2 runs (112 to 154 atoms): 207 to 300 s each on 16 vCPUs (AMD EPYC).", "optB88-vdW single point on a slab in our DFT code, with a search for lower electronic states, 2 runs (112 to 154 atoms): 58 to 76 s each on 16 vCPUs (AMD EPYC, Intel Xeon).", "RPBE single point on a slab in our DFT code, with a search for lower electronic states, 2 runs (112 to 154 atoms): 45 to 210 s each on 16 vCPUs (AMD EPYC, Intel Xeon).", "searches for saddles and their ends with a learned potential, and not DFT (154 atoms): 59 s on one shared H100.", "rev-vdW-DF2 force constants of an adsorbate by finite differences in our DFT code, 7 runs (154 atoms): 1,052 to 2,669 s each on 16 vCPUs (AMD EPYC, Intel Xeon)."]}